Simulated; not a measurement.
{"formula": "CuAu3", "space_group": "Pm-3m", "property": "electron–phonon coupling and superconductivity", "method": {"name": "Harmonic phonons and their coupling to the electrons by linear response in PBEsol, with spin–orbit coupling, and then the isotropic Eliashberg equations, with an assumed μ* of 0.13, the conventional value (arXiv:cond-mat/9604124), which we take at the phonons' root mean square energy", "program": "dft", "known_error": "In our tests on 11 heavy superconductors it gave 0.4 to 3.4 times the measured transition temperatures, and typically 0.8 times."}, "notes": ["The mesh of phonons stands for a supercell 12 Å wide. The electrons' smearing of 0.4 eV, with which the phonons were calculated, can hide a weak charge-density wave. For the sums over the Fermi surface, the phonons and their coupling were interpolated onto a much denser mesh.", "A transition temperature of zero means that none was found down to 0.1 K.", "It's in PBEsol since we don't run r²SCAN's linear response with spin–orbit coupling.", "The remaining notes are on the crystal's structure and ground state.", "A real form can lie above another if it is made at high pressure or temperature. DFT can also misrank two forms, as r²SCAN puts rutile above anatase, and hcp Co above bcc."], "caution": "Some of these results are doubtful; see the notes after them.", "structure": {"cell": {"a": 4.01}, "sites": [["Cu", "1a", 0, 0, 0], ["Au", "3c", 0, 0.5, 0.5]], "relaxed_in": "r²SCAN", "starting_structure": "a measured one from the Crystallography Open Database"}, "values": {"electron_phonon_coupling_lambda": 0.21, "lambda_by_the_element_that_moves": {"Cu": 0.04, "Au": 0.17}, "three_lowest_branches_share_of_lambda_percent": 44, "most_strongly_coupled_share_of_the_zone_that_gives_half_of_lambda_percent": 41, "superconducting_temperature_K": 0.0, "superconducting_temperature_at_other_mu_star_K": {"0.10": 0, "0.16": 0}, "superconducting_temperature_anisotropic_K": 0.0, "sommerfeld_coefficient_with_phonon_enhancement_mJ_per_K2_per_mol_of_formula_units": 3.6, "states_of_both_spins_at_fermi_level_per_eV_per_atom": 0.32, "plasma_energy_eV": 6.4, "root_mean_square_fermi_speed_1e6_m_per_s": 0.88, "coupling_weighted_logarithmic_mean_phonon_energy_meV": 8.8, "coupling_weighted_root_mean_square_phonon_energy_meV": 11, "lambda_times_mean_square_phonon_energy_meV2": 26, "phonon_energy_below_which_half_of_lambda_lies_meV": 10, "highest_phonon_energy_meV": 24}, "ground_state": {"method": "r²SCAN", "program": "dft", "energy_above_hull_meV_per_atom": 13, "magnetic_order": "none"}, "notes_on_the_results": {"notes": ["The values aren't for the structure given, but for the one to which it relaxes again in PBEsol without spin–orbit coupling, where its volume is 2.7% smaller.", "The density of states is averaged over much less than 0.1 eV, and a mean over that range differs from it.", "With an eighth of the points on the mesh for the Fermi surface, λ comes out 3% lower. The full mesh's density of states is within 3% of the converged one. The phonons' own mesh wasn't refined. The phonons were calculated directly at none of the wavevectors that would double the primitive cell, so an instability there could be missed.", "The remaining notes are on the crystal's structure and ground state.", "Another structure of this formula, one from Alexandria in space group P4/mmm, lies 10 meV per atom below the crystal."]}, "run_times": {"this_property": ["PBEsol single point (4 atoms, 128 k-points): 4 s on 4 vCPUs (AMD EPYC).", "PBEsol relaxation, 2 runs (4 atoms, 5 steps): 7 s (9×9×9 k-mesh) and 15 s (3,456 k-points) on 4 vCPUs (AMD EPYC).", "PBEsol+SOC DFPT electron–phonon coupling with its ground state, Boltzmann resistivity and Eliashberg equations (4 atoms, 9×9×9 k-mesh, 3×3×3 q-mesh, 24×24×24 fine k- and q-mesh): 4.9 min on 60 vCPUs (Intel Xeon).", "Together these used 5.0 vCPU-hours."]}}